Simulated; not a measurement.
{"formula": "SrB2O4", "space_group": "Cc", "property": "band gap", "method": {"name": "HSE06, without phonons or spin–orbit coupling, but for the values that name the coupling", "program": "dft"}, "notes": ["Coordinates of k are in the reciprocal axes of the conventional cell."], "values": {"band_gap_eV": 7.48, "gap_type": "indirect", "valence_top_at": "zone-boundary point k = (0, 1, 0)", "conduction_bottom_at": "Γ", "least_direct_gap_eV": 7.56, "least_direct_gap_at": "Γ", "band_gap_with_spin_orbit_eV": 7.48}, "structure": {"cell": {"a": 5.372, "b": 12.472, "c": 4.822, "beta": 106.81}, "sites": [["Sr", "4a", 0, 0.1521, 0], ["B", "4a", 0.0806, 0.4811, 0.9068], ["B", "4a", 0.3151, 0.1308, 0.6001], ["O", "4a", 0.1295, 0.2056, 0.5457], ["O", "4a", 0.2357, 0.4894, 0.7045], ["O", "4a", 0.3497, 0.0553, 0.8164], ["O", "4a", 0.4764, 0.1278, 0.4192]], "relaxed_in": "r²SCAN", "starting_structure": "a calculated one from the Open Quantum Materials Database"}, "ground_state": {"method": "r²SCAN", "program": "dft", "energy_above_hull_meV_per_atom": 49, "band_gap_eV": 6.43, "magnetic_order": "none"}, "notes_on_the_results": {"notes": ["Spin–orbit coupling doesn't change the gap in r²SCAN on this structure, and so is taken not to change HSE06's.", "The remaining notes are on the crystal's structure and ground state.", "The crystal lies 49 meV per atom above another structure of this formula, one built by analogy with a form of SrB₂S₄, in space group P2_1/c.", "Another structure of this formula, a measured one (COD 2004652) in space group Pbcn, lies 41 meV per atom below the crystal."], "on_the_method": {"known_error": "In our tests on 19 crystals other than halides to which it gave over 6 eV, HSE06 missed the measured gap, mostly an edge of absorption, by 0.65 eV on average, and was usually too narrow."}}, "run_times": {"this_property": ["HSE06 single point with band energies (14 atoms, 36 k-points, bands at 4 k-points): 16 s on 16 vCPUs (AMD EPYC).", "r²SCAN+SOC single point with band energies (14 atoms, 60 k-points, with a search for the band edges over many further k-points): 29 s on 16 vCPUs (Intel Xeon).", "Together these used 12 vCPU-minutes.", "Of these, the runs added for a study of the band edges with spin–orbit coupling (methods run: r²SCAN+SOC) used 7.7 vCPU-minutes.", "A calculation may also rest on runs that weren't added for it."]}}